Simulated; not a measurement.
{"formula": "SrPbU2O8", "space_group": "R-3m", "property": "orbital make-up of the electronic states", "method": {"name": "r²SCAN, with Löwdin's projections of the states", "program": "our DFT code", "known_error": "In our tests on 61 crystals, our DFT code and VASP agreed within 0.05 eV on a centre and 1 point on a share nine times in ten, but another choice of orbitals often changes a share by 10 to 60% of itself, and typically moves a centre by 0.1 eV, or by 0.3 for an early metal's d and 0.7 for a metal's p."}, "notes": ["Our DFT code projects the states on free atoms' orbitals, made orthogonal by Löwdin's method, and our own script averages over energy, so counts and shares are approximate.", "A shell's centre is the mean energy of the middle 80% of its filled states, over all its element's atoms, and its marks are the means around their 10% and 90% points. Its count includes its share of the bonds, so a formally empty shell has one too.", "What a shell has below the lowest energy that is counted, as in the 2s bands of N, O and F, is left out, so its count can be short.", "Energies are from the valence-band top, and states are counted down to −12 eV, or −17 for Pb 6s. A shell may have gaps between its marks, so its centre is a mean and needn't be a level. Weight in a distant band can pull a mark far out, and the centre too.", "In reality the 5f states of U are much changed by spin–orbit coupling and by correlation, which are left out, so their figures are only a rough guide.", "The shares of the highest filled and the lowest empty state are means over any states that are degenerate with them. Those within 0.3 eV can differ, since a flatter band nearby can outweigh that state.", "The rest of the states lies in shells that aren't named, such as most elements' outer s, or in no orbital, as between the atoms. Most metals' empty p shells aren't projected on, so their neighbours' counts and shares take in part of that weight.", "The empty d shell of Sr is projected on for the shares, and not for the counts.", "The d shells of Sr and U are wide enough to take in part of the neighbours' states, so their weight in the filled states can be too high.", "These states are calculated without spin–orbit coupling, which would split Pb 6p.", "The remaining notes are on the crystal's structure and ground state.", "Where empty 5f levels set the gap, that in r²SCAN can be far narrower than a hybrid functional's, and we haven't tested it against measurement.", "With spin–orbit coupling a gap in r²SCAN is usually too narrow, so it needn't be nearer the real one than the gap without."], "values": {"filled_shells": {"Pb 6s": {"electrons_per_atom": 1.9, "centre_eV": -4.91, "lower_mark_eV": -7.0, "upper_mark_eV": -0.3}, "Pb 6p": {"electrons_per_atom": 0.8, "centre_eV": -3.52, "lower_mark_eV": -4.7, "upper_mark_eV": -1.7}, "U 6d": {"electrons_per_atom": 1.6, "centre_eV": -3.57, "lower_mark_eV": -4.8, "upper_mark_eV": -1.6}, "U 5f": {"electrons_per_atom": 2.5, "centre_eV": -1.86, "lower_mark_eV": -3.4, "upper_mark_eV": -0.7}, "O 2p": {"electrons_per_atom": 4.6, "centre_eV": -2.31, "lower_mark_eV": -4.1, "upper_mark_eV": -0.7}}, "shares_within_0.3_eV_of_the_valence_band_top_percent": {"O 2p": 70, "Pb 6s": 16, "U 5f": 9, "U 6d": 1, "the rest": 3}, "shares_within_0.3_eV_of_the_conduction_band_bottom_percent": {"U 5f": 93, "O 2p": 5, "the rest": 1}, "shares_of_the_highest_filled_state_percent": {"O 2p": 70, "Pb 6s": 23, "U 5f": 3, "U 6d": 1, "the rest": 3}, "shares_of_the_lowest_empty_state_percent": {"U 5f": 100}}, "structure": {"cell": {"a": 3.919, "c": 37.612}, "sites": [["Sr", "3a", 0, 0, 0], ["Pb", "3b", 0, 0, 0.5], ["U", "6c", 0, 0, 0.251], ["O", "6c", 0, 0, 0.0692], ["O", "6c", 0, 0, 0.1983], ["O", "6c", 0, 0, 0.3035], ["O", "6c", 0, 0, 0.4287]], "relaxed_in": "r²SCAN", "starting_structure": "a calculated one, made by putting other elements into a structure from the Materials Project or the Crystallography Open Database and relaxing it with the learned potential PET-OMat"}, "ground_state": {"method": "r²SCAN", "program": "our DFT code", "energy_above_hull_meV_per_atom": 9, "magnetic_order": "none"}, "run_times": {"this_property": ["Our DFT code, r²SCAN single point with density of states, 2 runs (12 atoms, 8×8×8 k-mesh, 16×16×16 k-mesh for the density of states): 32 to 35 s each on 16 vCPUs (Intel Xeon).", "Of these, the runs added for the analysis of the shells (methods run: r²SCAN) used 9.3 vCPU-minutes.", "Of these, the runs added for the analysis of the band edges (methods run: r²SCAN) used 8.5 vCPU-minutes.", "A calculation may also rest on runs that weren't added for it."]}}